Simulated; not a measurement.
{"formula": "CdSiSb2", "space_group": "I-42d", "property": "Seebeck coefficient against doping and temperature", "of": {"carriers": "electrons"}, "method": {"name": "Boltzmann equation at a constant relaxation time, on r²SCAN's bands with spin–orbit coupling and without rVV10", "program": "The DFT code and BoltzTraP2 26.3.1", "known_error": "In our tests on 18 doped crystals with gaps under 1 eV in r²SCAN, it missed 76 measured coefficients by 24 μV/K in the median, and nine in ten by under 100."}, "notes": ["BoltzTraP2 interpolated the bands from 192 k-points that symmetry leaves distinct, and misses further points near the edges by about 2 meV.", "The undoped values hang on the gap, and the coefficient above all on the assumption that electrons and holes have the same relaxation time. At 300 and 600 K they hold only for a perfect crystal, since a real one's defects can outnumber so few carriers. At 300 K the coefficient can be tens of μV/K off, since the sums count no state over 18 kT from the Fermi level.", "Each mass is that of one parabolic band with as many electrons and the same conductivity or Seebeck coefficient. Those are of the electrons alone, and count the undoped crystal's own among them.", "The values without an axis are for grains of all orientations side by side.", "While one sign of carrier conducts, the coefficient depends on how the relaxation time changes with energy, and not on its length. The second set of values has scattering in proportion to the density of states, which in doped crystals missed measurements by more, nearly always falling short, and sometimes had the wrong sign.", "Doping only moves the Fermi level in the static crystal's bands, which is crude at 10²¹ per cm³. Phonon drag and polarons are left out, and whether the crystal can be so doped or so heated isn't calculated.", "The remaining notes are on the crystal's structure and ground state.", "Without spin–orbit coupling, a narrow gap in r²SCAN+rVV10 of a compound of Sb, Te, Hg or Tl can be too wide as well as too narrow.", "With spin–orbit coupling a gap in r²SCAN+rVV10 is usually too narrow, so it needn't be nearer the real one than the gap without."], "caution": "Some of these results are doubtful; see the notes after them.", "values": {"net_doping_per_cm3": [1e+18, 1e+19, 1e+20, 1e+21], "seebeck_coefficient_microvolt_per_K": {"300 K": [-157, -134, -97, null], "600 K": [-397, -268, -167, -72], "900 K": [-376, -373, -225, -99]}, "seebeck_coefficient_with_scattering_by_density_of_states_microvolt_per_K": {"300 K": [-80, 47, -14, null], "600 K": [-207, -44, 29, 14], "900 K": [-270, -134, 1, 12]}, "seebeck_coefficient_by_axis_microvolt_per_K": {"a": {"300 K": [-159, -139, -99, null], "600 K": [-404, -274, -169, -71], "900 K": [-385, -378, -227, -99]}, "c": {"300 K": [-154, -125, -94, null], "600 K": [-384, -256, -163, -73], "900 K": [-360, -364, -221, -98]}}, "conductivity_over_relaxation_time_1e18_per_ohm_m_s": {"300 K": [0.42, 2.2, 13, null], "600 K": [0.22, 1.7, 13, 85], "900 K": [0.22, 1.3, 11, 76]}, "conductivity_over_relaxation_time_by_axis_1e18_per_ohm_m_s": {"a": {"300 K": [0.38, 2.1, 13, null], "600 K": [0.21, 1.7, 13, 86], "900 K": [0.22, 1.3, 11, 77]}, "c": {"300 K": [0.48, 2.4, 13, null], "600 K": [0.24, 1.8, 13, 83], "900 K": [0.23, 1.4, 11, 74]}}, "undoped_seebeck_coefficient_microvolt_per_K": {"300 K": -502, "600 K": -248, "900 K": -169}, "undoped_seebeck_coefficient_with_scattering_by_density_of_states_microvolt_per_K": {"300 K": -838, "600 K": -425, "900 K": -271}, "undoped_seebeck_coefficient_by_axis_microvolt_per_K": {"a": {"300 K": -599, "600 K": -270, "900 K": -180}, "c": {"300 K": -371, "600 K": -213, "900 K": -149}}, "undoped_conductivity_over_relaxation_time_1e18_per_ohm_m_s": {"300 K": 2.7e-05, "600 K": 0.012, "900 K": 0.16}, "undoped_conductivity_over_relaxation_time_by_axis_1e18_per_ohm_m_s": {"a": {"300 K": 2.3e-05, "600 K": 0.011, "900 K": 0.15}, "c": {"300 K": 3.4e-05, "600 K": 0.014, "900 K": 0.17}}, "undoped_carriers_of_each_sign_per_cm3": {"300 K": 42000000000000.0, "600 K": 3.8e+16, "900 K": 7.2e+17}, "fermi_level_above_the_conduction_band_bottom_eV": {"300 K": [0.05, 0.16, 0.27, null], "600 K": [-0.04, 0.09, 0.24, 0.49], "900 K": [-0.17, -0.01, 0.19, 0.46]}, "conductivity_mass_in_electron_masses": {"300 K": [0.068, 0.13, 0.21, null], "600 K": [0.13, 0.16, 0.22, 0.33], "900 K": [0.2, 0.21, 0.25, 0.37]}, "seebeck_mass_in_electron_masses": {"300 K": [0.065, 0.24, 0.75, null], "600 K": [0.24, 0.39, 0.77, 1.2], "900 K": [0.56, 0.62, 0.85, 1.2]}, "highest_power_factor_over_relaxation_time_1e10_W_per_m_K2_s": {"300 K": 14, "600 K": 45, "900 K": 79}, "doping_at_that_power_factor_per_cm3": {"300 K": 9e+20, "600 K": 7e+20, "900 K": 6e+20}, "seebeck_coefficient_at_that_power_factor_microvolt_per_K": {"300 K": -41, "600 K": -81, "900 K": -126}, "with_a_coefficient_of_at_least_100_microvolt_per_K": {"highest_power_factor_over_relaxation_time_1e10_W_per_m_K2_s": {"300 K": 12, "600 K": 44}, "doping_at_that_power_factor_per_cm3": {"300 K": 9e+19, "600 K": 4e+20}, "seebeck_coefficient_at_that_power_factor_microvolt_per_K": {"300 K": -101, "600 K": -101}}, "gap_of_these_bands_eV": 0.51}, "structure": {"cell": {"a": 6.318, "c": 11.984}, "sites": [["Cd", "4a", 0, 0, 0], ["Si", "4b", 0, 0, 0.5], ["Sb", "8d", 0.2788, 0.25, 0.125]], "relaxed_in": "r²SCAN+rVV10", "starting_structure": "a calculated one from the Alexandria database"}, "ground_state": {"method": "r²SCAN+rVV10", "program": "dft", "energy_above_hull_meV_per_atom": 79, "magnetic_order": "none"}, "notes_on_the_results": {"notes": ["The undoped crystal's own electrons and holes change the coefficient by 10 μV/K or more up to 10¹⁸ per cm³ at 900 K, and the second set's often at heavier doping and lower temperature too. Those values hang on the gap, and on giving electrons and holes the same relaxation time. r²SCAN usually makes a gap too narrow. HSE06 gives these bands a gap of 0.84 eV.", "The bands have a gap of 0.51 eV, against a gap of 0.65 eV without spin–orbit coupling.", "Within 0.3 eV of their bottom, the conduction bands have minima at Γ (one valley), at the zone-boundary point k = (0.5, 0.5, 0) (2 valleys, 0.17 eV higher) and at the zone-boundary point k = (0.5, 0.5, 0) (2 valleys, 0.21 eV higher). Here k is in the reciprocal axes of the conventional cell. Valleys with a barrier of under 15 meV between them count as one.", "A null Seebeck coefficient at one doping is where the Fermi level would lie over 0.5 eV beyond the gap, which wasn't calculated.", "The highest power factor is sought among the dopings of 10¹⁷ to 10²¹ per cm³ that give the coefficient the carriers' own sign, and leave the Fermi level within 0.5 eV of the gap. At 300 K it is still rising at one of those limits. At 300 and 600 K its coefficient is under 100 μV/K in size, so the carriers' own conduction of heat would leave a poor thermoelectric."]}, "run_times": {"this_property": ["r²SCAN single point, 2 runs (8 atoms): 6 s (36 k-points) and 9 s (200 k-points) on 4 vCPUs (AMD EPYC).", "r²SCAN single point with band energies, 2 runs (8 atoms, 5×5×5 k-mesh): 9 s (bands at 3 k-points) and 19 s (bands at 61 k-points) on 4 vCPUs (AMD EPYC).", "r²SCAN+SOC single point with band energies, 4 runs (8 atoms, 75 k-points): from 11 s (bands at 19 k-points) to 32 s (bands at 96 k-points) on 16 vCPUs (AMD EPYC), summing to 80 s.", "BoltzTraP2, band interpolation and Boltzmann transport (8 atoms, 16 bands, 192 irreducible k-points): 8 s on 4 vCPUs (Intel Xeon).", "BoltzTraP2, band interpolation and search for valleys (8 atoms, 16 bands, 192 irreducible k-points): 9 s on 4 vCPUs (Intel Xeon).", "Together these used 25 vCPU-minutes."]}}